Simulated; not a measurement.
{"formula": "Sr3GaRhO6", "space_group": "R-3c", "property": "quasiparticle band gap", "method": {"name": "G₀W₀ from r²SCAN with the DFT code's correction for the incomplete basis, without phonons or spin–orbit coupling, but for the values that name the coupling", "program": "The DFT code, with the basis correction from", "known_error": "In our tests on 13 compounds of Ru, Pd, Os, Ir or Pt, G₀W₀ from r²SCAN with the basis correction and the self-energy's diagonal alone missed 8 measured band gaps by 0.1 eV on average (by 13% in the median) and by 0.3 at worst, and was too wide in 5 and too narrow in 3. It lay from 0.12 eV below to 0.54 eV above the 5 measured optical gaps, which excitons can lower, and differed from them by 10% in the median. Spin–orbit coupling was included in those tests. No compound of Rh was in those tests. No compound in those tests contains O, or has a measured gap over 2 eV, so the error may be larger here."}, "notes": ["For the gap with spin–orbit coupling, each band edge is moved as the coupling moves it in r²SCAN.", "Excitons absorb light below this gap: by some tens of meV in a covalent semiconductor, by up to several tenths of an eV in an oxide, and by 1 to 4 eV where molecular ions or separate groups, such as NO₂⁻ or VO₄³⁻, hold them.", "Coordinates of k are in the reciprocal axes of the conventional cell."], "values": {"band_gap_eV": 4.17, "gap_type": "indirect", "valence_top_at": "zone-boundary point k = (0.5, 0.5, 0)", "conduction_bottom_at": "Γ", "least_direct_gap_eV": 4.23, "least_direct_gap_at": "Γ", "numerical_error_eV": 0.25, "quasiparticle_weight_at_valence_top": 0.76, "quasiparticle_weight_at_conduction_bottom": 0.83, "gap_between_the_same_states_in_r²SCAN_eV": 2.73, "gap_between_the_same_states_with_bare_exchange_eV": 11.8, "band_gap_with_spin_orbit_eV": 4.13, "least_direct_gap_with_spin_orbit_eV": 4.2}, "structure": {"cell": {"a": 9.548, "c": 11.073}, "sites": [["Sr", "18e", 0.3707, 0, 0.25], ["Ga", "6a", 0, 0, 0.25], ["Rh", "6b", 0, 0, 0], ["O", "36f", 0.0196, 0.1681, 0.3765]], "relaxed_in": "r²SCAN", "starting_structure": "a guess, made by putting other elements into another crystal's structure, and relaxing or resizing it with learned potentials"}, "ground_state": {"method": "r²SCAN", "program": "dft", "energy_above_hull_meV_per_atom": 0, "band_gap_eV": 2.73, "magnetic_order": "none"}, "notes_on_the_results": {"notes": ["On 16 k-points, with the screening and the empty bands cut off at 100 eV, G₀W₀'s gap is an unconverged 3.56 eV between the final edge states. Extrapolating the mesh, from 8 and 16 points, changes that by 0.00 eV. The DFT code's own correction for the incomplete basis, taken from two further runs on that finer mesh, one without it and one with it and with the program's own choice of bands and screening cutoff, changes it by +0.61 eV. The numerical error is about ±0.25 eV, mostly from the basis. The basis's share of that error isn't measured for this crystal, but is taken as 40% of the correction, and at least 0.25 eV.", "The compact d levels of Rh converge very slowly with the basis in GW, so where they form a band edge, the gap rests on the DFT code's correction for that basis, and may be off by a few tenths of an eV. Its accuracy isn't established for Rh, where the error may be larger.", "As is usual, this G₀W₀ takes only the self-energy's diagonal, and linearises the quasiparticle equation. The weights Z are from the runs without the basis correction.", "The DFT code gives the quasiparticle levels and their correction for the basis, and our own scripts extrapolate them in k-points and interpolate them onto a denser mesh of k-points."]}, "run_times": {"this_property": ["G₀W₀@r²SCAN quasiparticle energies with their ground state, 2 runs (22 atoms, 758 bands, 100 eV screening cutoff): 20 s (2×2×2 k-mesh) and 36 s (16 k-points) on 4 vCPUs (Intel Xeon).", "r²SCAN single point with band energies, 2 runs (22 atoms, 32 k-points, bands at 1 k-point): 6 to 12 s each on 4 vCPUs (Intel Xeon).", "G₀W₀@r²SCAN quasiparticle energies without the basis correction, with their ground state (22 atoms, 16 k-points, 758 bands, 100 eV screening cutoff): 50 s on 4 vCPUs (Intel Xeon).", "G₀W₀@r²SCAN quasiparticle energies with the basis correction, with their ground state (22 atoms, 16 k-points, 495 bands, 101 eV screening cutoff): 53 s on 4 vCPUs (Intel Xeon).", "r²SCAN+SOC single point with band energies (22 atoms, 32 k-points, with a search for the band edges over many further k-points): 18 s on 16 vCPUs (Intel Xeon).", "Together these used 17 vCPU-minutes."]}}